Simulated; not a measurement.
{"formula": "LiSrAlF6", "space_group": "P-31c", "property": "relaxed structure and ground state", "method": {"name": "vdW-DF-cx", "program": "VASP 6.6.1", "in_general": "The crystal is relaxed with density functional theory in VASP, a plane-wave PAW code, using vdW-DF-cx, a nonlocal van der Waals functional, with spin. DFT starts from a learned potential's guess (PET-MAD or PET-OMat) where that lies near the starting structure, and from the starting structure too where the guess goes far. A few collinear magnetic orders are tried wherever a moment survives, and the relaxation keeps the starting symmetry unless such an order lowers it. All this is at 0 K, for perfectly ordered crystals, without zero-point energy, spin–orbit coupling or a Hubbard U. VASP gives the energies, forces and stresses, and our own optimiser moves the atoms and the cell, with the stress corrected for the finite cutoff."}, "values": {"volume_Å3_per_atom": 12.93, "density_g_per_cm3": 3.36, "formation_energy_eV_per_atom": -3.661, "band_gap_eV": 7.64, "least_direct_gap_eV": 7.67, "magnetic_order": "none"}, "structure": {"cell": {"a": 5.118, "c": 10.262}, "sites": [["Li", "2c", "1/3", "2/3", 0.25], ["Sr", "2b", 0, 0, 0], ["Al", "2d", "2/3", "1/3", 0.25], ["F", "12i", 0.0303, 0.386, 0.648]], "relaxed_in": "vdW-DF-cx", "starting_structure": "a calculated one from the Materials Project", "before_relaxation": {"space_group": "P-31c", "cell": {"a": 5.04, "c": 10.247}, "sites": [["Li", "2c", "1/3", "2/3", 0.25], ["Sr", "2b", 0, 0, 0], ["Al", "2d", "2/3", "1/3", 0.25], ["F", "12i", 0.0279, 0.3861, 0.649]]}}, "notes_on_the_results": {"notes": ["Relaxed LiSrAlF₆: space group P-31c, 18 atoms in the primitive cell, 12.93 Å³ per atom, 3.36 g/cm³", "Neighbours: Li has 6 F at 2.03 Å [LiF₆ octahedron, angles 75 to 96°]. Sr has 6 F at 2.43 Å [SrF₆ octahedron, angles 85 to 95°]. Al has 6 F at 1.83 Å [AlF₆ octahedron, angles 85 to 94°]. F has 1 Al at 1.83 Å, 1 Li at 2.03 Å and 1 Sr at 2.43 Å. The shortest Li–Al distance is 2.96 Å, Li–Sr 3.91 Å and Sr–Al 3.91 Å.", "Formation energy: −3.661 eV per atom, from bcc Li (space group Im-3m), fcc Sr (space group Fm-3m), fcc Al (space group Fm-3m) and F₂ molecules.", "Magnetism: no moments survive from a start with parallel spins.", "Band gap (vdW-DF-cx): 7.64 eV, indirect, from a point near k = (0.22, 0.22, 0.31) to Γ. The least direct gap is 7.67 eV, at Γ. Here k is in the reciprocal axes of the conventional cell."]}, "run_times": {"this_calculation": ["VASP, vdW-DF-cx single point, 2 runs (18 atoms): 69 s (108 k-points) and 78 s (32 k-points, spin-polarised, light settings) on 32 vCPUs (Intel Xeon).", "The learned potential PET-OMat, finite-difference Hessian to precondition DFT's relaxation (18 atoms): 7 s on 4 vCPUs (AMD EPYC).", "VASP, vdW-DF-cx relaxation (18 atoms, 32 k-points, 3 steps): 94 s on 32 vCPUs (Intel Xeon).", "VASP, vdW-DF-cx single point with band energies (18 atoms, 48 k-points, bands at 81 k-points): 1.8 min on 32 vCPUs (AMD EPYC).", "Together these used 3.1 vCPU-hours."]}}